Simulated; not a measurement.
{"formula": "La2Ge", "space_group": "Pnma", "property": "relaxed structure and formation energy", "method": {"name": "r²SCAN", "program": "dft", "known_error": "On alloys and other crystals with few anions or none in our tests, it missed measured formation enthalpies by 0.05 eV per atom and volumes by 1.5% on average. Its competing phases and elements may have used any of our builds. Put on one zero, their energies agreed within 0.13 meV per atom in nine of ten, but about one magnetic run in fifty ended in another state."}, "notes": ["A learned potential took the relaxation's first steps, and DFT finished it. No distortion of lower symmetry was looked for, except any that an order of spins or orbitals brings, so the crystal may be unstable against one.", "The hull is built from a list of measured and predicted phases of these elements, in the same method. Most of those were relaxed by a learned potential and then loosely by DFT, which in a few left the potential's cell as it was.", "The states at the Fermi level are averaged over about 0.1 eV.", "A label such as La1 counts that element's sites, in the structure's order.", "The formation energy is relative to double hcp La and diamond Ge.", "r²SCAN can give a metal moments that are too large, or that the real one lacks, and can choose the wrong order."], "caution": "Some of these results are doubtful; see the notes after them.", "structure": {"cell": {"a": 8.279, "b": 4.219, "c": 10.836}, "sites": [["La", "4c", 0.0513, 0.25, 0.1871], ["La", "4c", 0.3172, 0.25, 0.9601], ["Ge", "4c", 0.1555, 0.25, 0.6767]], "relaxed_in": "r²SCAN", "before_relaxation": {"source": "a calculated one from the Alexandria database", "space_group": "Pnma", "cell": {"a": 8.322, "b": 4.151, "c": 10.7}, "sites": [["La", "4c", 0.0492, 0.25, 0.1794], ["La", "4c", 0.3186, 0.25, 0.9549], ["Ge", "4c", 0.1549, 0.25, 0.6783]]}}, "values": {"formation_energy_eV_per_atom": -0.734, "energy_above_hull_meV_per_atom": 34, "cohesive_energy_eV_per_atom": 4.65, "band_gap_eV": 0.0, "states_at_fermi_level_per_eV_per_atom": 0.67, "unenhanced_sommerfeld_coefficient_mJ_per_K2_per_mol_of_atoms": 1.58, "density_g_per_cm3": 6.15, "volume_Å3_per_atom": 31.54, "magnetic_order": "ferromagnetic", "kind_of_order_is_decided_in_this_method": false, "net_moment_μB_per_formula_unit": 0.64, "dimensions_of_bonding": 3, "is_polar": false, "nearest_neighbours_Å": {"La–Ge": 3.09}, "neighbours": {"La1": "4 Ge (2 at 3.09 and 2 at 3.22 Å) and 5 La (1 at 3.30, 2 at 3.79 and 2 at 4.04 Å)", "La2": "4 Ge (2 at 3.16, 1 at 3.17 and 1 at 3.35 Å) and 7 La (1 at 3.30, 4 at 3.79 and 2 at 4.04 Å)", "Ge": "8 La at 3.09 to 3.35 Å"}, "lowest_mixture_of_other_formulas": [{"formula": "La7Ge3", "space_group": "P6_3mc", "share_of_atoms": 0.741, "formation_energy_eV_per_atom": -0.696, "structure_is_from": "Alexandria"}, {"formula": "La4Ge3", "space_group": "I-43d", "share_of_atoms": 0.259, "formation_energy_eV_per_atom": -0.974, "structure_is_by_analogy": true}], "energy_above_that_mixture_meV_per_atom": 34}, "notes_on_the_results": {"notes": ["Another structure of this formula, one from OQMD in space group P-62m, lies 3 meV per atom above the crystal, which counts as a tie, and its volume is about 5% smaller.", "The magnetic order is undecided, since a rougher run with opposed spins, which are slight within the atomic spheres, ended near or below parallel spins and wasn't followed up."]}, "run_times": {"relaxation_and_ground_state": ["The learned potential PET-MAD, first guess at the structure, which DFT may not use (12 atoms): 10 s on 4 vCPUs (Intel Xeon).", "r²SCAN single point, 2 runs (12 atoms): 17 s (108 k-points, light settings) and 29 s (36 k-points, spin-polarised) on 4 vCPUs.", "r²SCAN single point, 15 runs (spin-polarised): from 16 s (12 atoms, 108 k-points, light settings) to 83 s (24 atoms, 108 k-points) on 16 vCPUs, summing to 9.1 min.", "r²SCAN relaxation, 2 runs (spin-polarised): 66 s (12 atoms, 120 k-points, 6 steps) and 3.2 min (24 atoms, 108 k-points, 5 steps) on 16 vCPUs.", "r²SCAN single point with band energies (12 atoms, 216 k-points, bands at 113 k-points, spin-polarised): 45 s on 16 vCPUs (AMD EPYC).", "Together these used 3.8 vCPU-hours."]}}